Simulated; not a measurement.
{"formula": "Bi2Te3", "space_group": "C2/m", "property": "refractive index and optical absorption", "method": {"name": "r²SCAN with spin–orbit coupling, by independent particles, with the shift that would give HSE06's gap without the coupling, and without excitons, local fields or phonons", "program": "dft"}, "notes": ["Optical spectrum by independent particles, in the DFT code with r²SCAN and spin–orbit coupling, on the structure that r²SCAN+rVV10 relaxed, without excitons, local fields or phonons. Each transition is smeared by 0.1 eV, which limits how well an onset is placed.", "The remaining notes are on the crystal's structure and ground state.", "Without spin–orbit coupling, the gap in r²SCAN+rVV10 of a compound of Pb, Bi or Po can be far wider than the real one, as it is in PbTe and Bi₂Te₃.", "With spin–orbit coupling a gap in r²SCAN+rVV10 is usually too narrow, so it needn't be nearer the real one than the gap without."], "caution": "Some of these results are doubtful; see the notes after them.", "structure": {"cell": {"a": 15.744, "b": 4.322, "c": 10.213, "beta": 94.43}, "sites": [["Bi", "4i", 0.0222, 0, 0.2892], ["Bi", "4i", 0.232, 0, 0.6937], ["Te", "4i", 0.1734, 0, 0.1362], ["Te", "4i", 0.3641, 0, 0.5046], ["Te", "4i", 0.4287, 0, 0.1385]], "relaxed_in": "r²SCAN+rVV10", "starting_structure": "a calculated one from the Materials Cloud three-dimensional crystals database, as copied in the data set Massive Atomic Diversity"}, "values": {"refractive_index_at_589_nm": null, "onset_of_direct_absorption_at_1_per_μm_eV": null}, "ground_state": {"method": "r²SCAN+rVV10", "program": "dft", "energy_above_hull_meV_per_atom": 66, "magnetic_order": "none"}, "notes_on_the_results": {"notes": ["Since the unshifted direct gap with the coupling is so narrow, none of the figures in these notes is given as a value.", "Every transition is moved up by 0.15 eV, which without the coupling would make the least direct gap 0.67 eV, as in HSE06. The coupling narrows r²SCAN's least direct gap by 0.40 eV, to 0.12 eV, which the shift makes 0.27 eV. It narrows r²SCAN's band gap by 0.31 eV, and the same change turns the 0.53 eV in HSE06 into 0.22 eV.", "Averaged over polarisations, absorption reaches 1 per μm (10⁴ cm⁻¹) at 0.27 eV, which is 0.05 eV above the band gap of 0.22 eV, and 10 per μm at 0.69 eV. At 589 nm (2.10 eV) it is 77 per μm.", "The polarisations' onsets lie close together: their spread, from where one reaches 1 per μm to where all do, is 0.06 eV.", "Up to 7 eV, the mean ε₂ has a peak of 31 at 1.9 eV.", "With the ions held, the mean permittivity is 38.03 in the static limit, for a long-wave index of 6.17 and a birefringence of 1.887. At 589 nm the mean refractive index is 4.03 (3.96 along b, 4.35 at 24° from a and 3.85 at 20° from c), with a birefringence of 0.499. That photon's energy lies above the direct gap, so the index there is the real part of a complex one, and can change fast with the wavelength. The mean index doesn't rise from 656 nm to 486, where it is 4.71 and 3.32, so it has no Abbe number.", "Sunlight (AM1.5G) offers 69.0 mA/cm² above the band gap of 0.22 eV, of which a film 500 nm thick on a mirror, with no reflection at its front, absorbs 68.9. With only the radiative loss of a perfect absorber with that gap, the film's efficiency would be 2.2%.", "Without the coupling, by the same functional and shift, absorption would reach 1 per μm at 0.89 eV, which is 0.36 eV above its band gap of 0.53 eV; the spread between polarisations would be 0.25 eV; at 589 nm the absorption would be 70 per μm and the index 5.60; the film's efficiency would be 13.6%.", "Local fields would lower the index and the absorption most for light polarised perpendicular to its chains. The shift exceeds the unshifted direct gap with the coupling, so the strength of the absorption near the edge is uncertain. With the coupling the unshifted direct gap is under 0.15 eV. In this sum one k-point at so narrow a gap stands for its whole cell of the mesh, or is missed, so the absorption near the edge and the permittivity can be out several times over.", "The remaining notes are on the crystal's structure and ground state.", "The crystal lies 66 meV per atom above another structure of this formula, a measured one (COD 9012064) in space group R-3m."], "on_the_method": {"known_error": "Our tests don't cover a spectrum that fails its checks."}}, "run_times": {"this_property": ["r²SCAN single point, 2 runs (10 atoms): 13 s (36 k-points) and 16 s (120 k-points) on 4 vCPUs.", "r²SCAN single point with band energies, 3 runs (10 atoms, 81 k-points): from 17 s (bands at 132 k-points) to 24 s (bands at 47 k-points) on 16 vCPUs, summing to 59 s.", "r²SCAN single point with band energies (10 atoms, 81 k-points, bands at 20 k-points): 14 s on 4 vCPUs (AMD EPYC).", "HSE06 single point with band energies (10 atoms, 60 k-points, bands at 8 k-points): 5.8 min on 16 vCPUs (AMD EPYC).", "r²SCAN+SOC single point with band energies (10 atoms, 60 k-points, with a search for the band edges over many further k-points): 6.5 min on 16 vCPUs (AMD EPYC).", "r²SCAN+SOC ground state and band symmetries (10 atoms, 144 k-points): 70 s on 16 vCPUs (AMD EPYC).", "r²SCAN+SOC single point with independent-particle optics (10 atoms, 108 k-points, 864-point k-mesh for the optics, 120 empty bands): 50 min on 16 vCPUs (AMD EPYC).", "r²SCAN single point with independent-particle optics (10 atoms, 108 k-points, 864-point k-mesh for the optics, 60 empty bands): 2.1 min on 16 vCPUs (AMD EPYC).", "r²SCAN single point with independent-particle optics (10 atoms, 108 k-points, 60 empty bands): 8.3 min on 4 vCPUs (AMD EPYC).", "Together these used 18 vCPU-hours."]}}